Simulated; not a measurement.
{"formula": "YNi3ZnB", "space_group": "P6/mmm", "property": "Bader charges", "method": {"name": "r²SCAN, with Bader's analysis of the density", "program": "our DFT code", "known_error": "In our tests on over 100 crystals, our DFT code's and VASP's mean charges of an element differed by 0.01 e in the median, and by about 0.3 e at most, in perchlorates, where our DFT code's match a calculation with all the electrons."}, "notes": ["A Bader charge is not an oxidation state: in a salt it's usually smaller, and in an alloy it also counts how the atoms share the space.", "Our own script averages the atoms' charges, and gives any maximum of the density on a bond between two like atoms of a non-metal or metalloid to those atoms.", "Electrons between the atoms, as in an electride, count as an atom's unless the density has a maximum there."], "structure": {"cell": {"a": 5.1, "c": 6.774}, "sites": [["Y", "1a", 0, 0, 0], ["Y", "1b", 0, 0, 0.5], ["Ni", "6i", 0.5, 0, 0.2979], ["Zn", "2c", "1/3", "2/3", 0], ["B", "2d", "1/3", "2/3", 0.5]], "relaxed_in": "r²SCAN", "starting_structure": "a calculated one, made by putting other elements into a structure from the Materials Project or the Crystallography Open Database and relaxing it with the learned potential PET-OMat"}, "values": {"mean_charges_e": {"Y": 1.69, "Ni": -0.4, "Zn": -0.14, "B": -0.34}, "mean_basin_volumes_Å3": {"Y": 14.5, "Ni": 13.3, "Zn": 14.0, "B": 7.9}}, "ground_state": {"method": "r²SCAN", "program": "our DFT code", "energy_above_hull_meV_per_atom": 0, "magnetic_order": "none"}, "run_times": {"this_property": ["Our DFT code, r²SCAN single point with Bader charges (12 atoms, 800 k-points): 45 s on 4 vCPUs (AMD EPYC)."]}}